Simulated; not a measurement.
{"property": "XPS core-level shifts at a defect", "host": "α-quartz SiO₂", "formula": "SiO2", "space_group": "P3_221", "defect": "S on a site of O next to Sn on a site of Si", "symbol": "S_O–Sn_Si(0)", "charge": 0, "series": ["Core-level shifts of S in α-quartz SiO₂", "Core-level shifts of Sn in α-quartz SiO₂", "Core-level shifts of the host's atoms around a guest on a site of O next to Sn on a site of Si in α-quartz SiO₂"], "method": "Every value is calculated by DFT, and not measured, in the plane-wave PAW program VASP 6.6.1. The cell has 144 sites, on a lattice from r²SCAN in our DFT code, with one mean-value k-point, a cutoff of 410 eV and the PAW files O, S_GW, Si_GW and Sn_d. The start is the lowest state of this charge in an earlier search of many sites, shapes and spins, in r²SCAN and HSE06. Its relaxation is in the meta-GGA r²SCAN, as a closed shell. That state's bonds, charges and core levels are used to choose at most three atoms, within 5.5 Å of the defect. On that structure, r²SCAN, the screened hybrid HSE06 and the GGA PBEsol give each one's binding energy as the difference of two total energies (ΔSCF), without and with a whole core hole. Its electron leaves the cell, the valence electrons relax, and the atoms and the other core electrons are held. The hole has no spin, and there is no spin–orbit coupling. Such an energy holds a constant of the PAW file, so only its shift is given, from a reference in the same supercell. Our own code aligns each cell with the perfect one by its far atoms' core levels, and takes out the potential of a charged defect's images, as Kumagai and Oba's point charges (Phys. Rev. B 89, 195205) in the crystal's calculated static permittivity. Bader charges are from critic2, with the smooth valence density summed in the whole density's basins, so they can differ from all-electron ones. The warm-ups start from neutral atoms' density, which in a charged cell draws a harmless warning from VASP's mixer (BRMIX).", "definitions": "A positive shift is to a higher binding energy. It's that between two peaks of one sample, with one Fermi level, in the limit of few defects. A defect that moves the Fermi level also moves all the peaks together, which isn't counted. A charged defect's own potential is counted, with no screening by free carriers or by a nearby defect of the other sign. The initial-state part is from the Kohn–Sham core level in the ground state, and the screening part is the rest, which is negative where the electrons screen the hole better than at the reference. The final state is the one that an SCF with a closed shell reached, and there are no satellites, widths or intensities. Few atoms lie beside a dilute defect, so a shift doesn't show that its peak could be seen. A small v is a vacancy.", "lab_check": "This method missed its lab check, whose mark was a mean miss of 25%. On 36 shifts of a host's atom with one or two known bonds changed, r²SCAN's mean miss was 0.63 eV, or 56% of the measured shifts' mean size (59% in HSE06 and 52% in PBEsol). Of the 34 that were measured at 0.3 eV or more, it gave 33 the right sign and 1 almost no shift, but it gave the smaller shift of Si–H in silicon the wrong sign. All are lines of O, C, Si, Ge or As, so no metal's line was checked, and none was measured at a lone defect in a bulk crystal. They are of the same bond at a surface, at an interface or in a film, where its strain, screening and charge differ. Our shift was too large in 13 of the 14 where our defect was charged (mostly O–H), and too small in 15 of the 22 where it was neutral. On 6 shifts between two forms of a guest, mostly in heavily doped or implanted samples, r²SCAN's mean miss was 2.55 eV (89%), with every sign right. Most of that miss is from two shifts in SiO₂ between forms of opposite charge, which it made about 2.5 times too large.", "known_error": "In our tests in r²SCAN, a cell about twice as large moved 35 shifts at 16 charged defects by a mean 0.02 eV (1.5% of their mean size) and at most 0.08, and 12 shifts at 6 neutral ones by a mean 0.04 eV (6%) and at most 0.15, at a deep defect in silicon. A cutoff of 600 eV with harder PAW files for the light elements moved 20 shifts by a mean 0.01 eV (0.7%). Like atoms' core levels in the perfect cells differ by up to 0.04 eV, and mostly by under 0.01, so a shift of under 0.1 eV means little. Searching 61 defects again, with three times the random moves, found a lower state at 7 of their 183 stable charges (4%).", "notes": ["In our tests on a few gas molecules, the frozen core of this PAW file for S made S 2p shifts about 6% larger than all-electron ΔSCF's in PySCF."], "lines": [{"line": "S 2p", "atom": "S1", "which": "the defect's own S", "neighbours_in_r²SCAN": "1 Si at 2.08 Å and 1 Sn at 2.31 Å", "Bader_charge_in_r²SCAN_e": -1.05, "against": "the line of S_O(0) in the same crystal", "shift_eV": {"r²SCAN": 0.26, "HSE06": 0.28, "PBEsol": 0.26}, "agreement_between_methods": "The three methods agree on the sign. They span 0.02 eV, or 8% of their mean size.", "parts_in_r²SCAN_eV": {"initial_state": 0.56, "screening": -0.3}, "alignment_and_images_included_in_r²SCAN_eV": 0.09, "reference_sites_in_r²SCAN": [{"neighbours": "2 Si at 2.07 to 2.08 Å", "Bader_charge_e": -1.39}]}, {"line": "Sn 3d", "atom": "Sn2", "which": "the defect's own Sn", "neighbours_in_r²SCAN": "3 O at 1.92 to 1.94 Å and 1 S at 2.31 Å", "Bader_charge_in_r²SCAN_e": 2.28, "against": "the line of Sn_Si(0) in the same crystal", "shift_eV": {"r²SCAN": -0.31, "HSE06": -0.34, "PBEsol": -0.33}, "agreement_between_methods": "The three methods agree on the sign. They span 0.03 eV, or 9% of their mean size.", "parts_in_r²SCAN_eV": {"initial_state": 0.0, "screening": -0.31}, "alignment_and_images_included_in_r²SCAN_eV": 0.08, "reference_sites_in_r²SCAN": [{"neighbours": "4 O at 1.91 to 1.92 Å", "Bader_charge_e": 2.53}]}, {"line": "O 1s", "atom": "O3", "which": "the O whose bonds the defect changes most, or one of several such, which is on or near a site of its own, 1.9 Å from the nearest part of the defect", "neighbours_in_r²SCAN": "1 Si at 1.62 Å and 1 Sn at 1.92 Å", "Bader_charge_in_r²SCAN_e": -1.42, "against": "the line of O in the perfect crystal", "shift_eV": {"r²SCAN": -0.64, "HSE06": -0.62, "PBEsol": -0.63}, "agreement_between_methods": "The three methods agree on the sign. They span 0.02 eV, or 3% of their mean size.", "parts_in_r²SCAN_eV": {"initial_state": 0.04, "screening": -0.68}, "alignment_and_images_included_in_r²SCAN_eV": 0.16, "reference_sites_in_r²SCAN": [{"neighbours": "2 Si at 1.61 to 1.62 Å", "Bader_charge_e": -1.62}]}], "structure_in_r²SCAN": {"shape": "One S lies 0.75 Å from a 2-fold site of O, with 1 Si at 2.08 Å and 1 Sn at 2.31 Å. One Sn lies on a 4-fold site of Si, with 3 O at 1.92 to 1.94 Å and 1 S at 2.31 Å. Those two atoms are 2.31 Å apart.", "largest_force_eV_per_Å": 0.02, "triplet_above_the_closed_shell_at_this_structure_and_k_point_eV": 4.51, "nearest_and_most_shifted_atoms": {"columns": "atom, x, y and z (Å from the defect's middle), Bader charge (e), and initial-state shift (eV; O 1s, S 2p, Si 2p and Sn 3d) from its own site in the perfect crystal, or for one of the defect's own atoms from its reference", "rows": ["S1 0.858 -0.135 0.758 -1.05 +0.56", "Sn2 -0.857 0.136 -0.758 +2.28 +0.00", "O3 -2.009 -1.268 -1.368 -1.42 +0.04", "O4 -1.971 1.540 -0.047 -1.44 -0.15", "O5 0.115 0.744 -2.320 -1.45 -0.29", "Si6 0.919 -2.165 1.187 +3.12 +0.09", "O7 2.403 -2.254 1.778 -1.62 +0.04", "O8 2.293 2.023 2.281 -1.62 +0.00", "O9 3.437 1.296 -0.028 -1.62 +0.00", "O10 0.324 0.863 3.601 -1.62 -0.10", "O11 -0.193 -2.588 2.265 -1.61 +0.16", "O12 0.796 -3.104 -0.117 -1.61 +0.17", "O13 -0.185 2.671 1.670 -1.62 +0.05", "Si14 0.802 2.221 2.880 +3.23 +0.05", "Si15 -1.767 -2.301 -2.589 +3.22 -0.11", "Si16 0.748 2.181 -2.641 +3.22 -0.27", "Si17 -1.721 2.572 1.168 +3.22 -0.21", "O18 -2.618 -1.714 1.692 -1.62 +0.15", "Si19 -1.633 -2.200 2.885 +3.23 +0.13"]}, "references": {"S_O(0)": "One S lies 0.62 Å from a 2-fold site of O, with 2 Si at 2.07 to 2.08 Å.", "Sn_Si(0)": "One Sn lies on a 4-fold site of Si, with 4 O at 1.91 to 1.92 Å."}, "primitive_cell_Å": ["4.9192 0.0000 0.0000", "-2.4596 4.2602 0.0000", "0.0000 0.0000 5.4160"], "supercell_matrix": [[-2, 1, 0], [-2, -3, 0], [2, 1, 2]], "nearest_image_Å": 13}, "run_times": ["r²SCAN relaxation in VASP, with core levels and a triplet's single point, 2 runs (144 atoms): 894 to 1,384 s each on 16 vCPUs (AMD EPYC, Intel Xeon).", "r²SCAN relaxation of the perfect cell in VASP, with core levels and Bader charges (144 atoms): 271 s on 16 vCPUs (Intel Xeon).", "r²SCAN relaxation in VASP, with core levels, a triplet's single point and Bader charges (144 atoms): 1,082 s on 16 vCPUs (AMD EPYC).", "r²SCAN single point in VASP, and its Bader charges in critic2, 4 runs (144 atoms): 183 to 242 s each on 16 vCPUs (AMD EPYC).", "r²SCAN single points without a core hole and with each, in VASP, from a semilocal warm-up, 4 runs (144 atoms): 248 to 595 s each on 16 vCPUs (AMD EPYC).", "HSE06 single point without a core hole, in VASP, from a semilocal warm-up, 4 runs (144 atoms): 608 to 736 s each on 16 vCPUs (AMD EPYC, Intel Xeon).", "HSE06 single point with a core hole, in VASP, from a semilocal warm-up, 6 runs (144 atoms): 463 to 1,081 s each on 16 vCPUs (AMD EPYC, Intel Xeon).", "PBEsol single points without a core hole and with each, in VASP, from a semilocal warm-up, 4 runs (144 atoms): 157 to 327 s each on 16 vCPUs (AMD EPYC).", "PBEsol single point without a core hole, in VASP, from a semilocal warm-up (144 atoms): 74 s on 16 vCPUs (Intel Xeon)."]}